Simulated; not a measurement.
{"formula": "Sc2CF2", "space_group": "P-3m1", "property": "point defect", "of": {"defect": "F vacancy"}, "method": {"name": "DD-RSH-CAM supercell at one k-point, with the atoms held where r²SCAN+rVV10 left them after a search in PBEsol, and corrected for its size", "program": "VASP 6.6.1, with our DFT code for the band gap and the permittivities, and pydefect 0.10.1 for the correction", "known_error": "Seven anion vacancies' levels were 0.2 eV from measured ones on average."}, "notes": ["Charges from +1 to −1 were calculated, in a supercell of 90 atoms whose images lie 9.9 Å apart. There, at one mean-value k-point, away from Γ, VASP relaxed five defect structures with PBEsol, and then, with r²SCAN+rVV10, the best at each charge that the defect held. A relaxation stops, often at its first step in the second functional, once it is predicted to gain under 4 meV more in the first or 8 meV in the second, and that gain is counted. One that runs out of steps may have up to 50 meV left. The size correction (after Kumagai and Oba) uses a static permittivity of 10 to 31 by axis.", "The remaining notes are on the crystal's structure and ground state.", "The gap in r²SCAN+rVV10 is typically 20 to 30% too narrow, by our tests."], "caution": "Some of these results are doubtful; see the notes after them.", "structure": {"cell": {"a": 3.302, "c": 6.435}, "sites": [["Sc", "2d", "1/3", "2/3", 0.1954], ["C", "1a", 0, 0, 0], ["F", "2d", "1/3", "2/3", 0.6367]], "relaxed_in": "r²SCAN+rVV10", "starting_structure": "a calculated one from the Open Quantum Materials Database"}, "values": {"stable_charges": null, "transition_levels": null}, "ground_state": {"method": "r²SCAN+rVV10", "program": "our DFT code", "energy_above_hull_meV_per_atom": 0, "magnetic_order": "none"}, "notes_on_the_results": {"notes": ["VASP then ran DD-RSH-CAM on two of the defect's structures and on the perfect cell, with the atoms held. Those are the states that were stable in r²SCAN or might become so, and the hybrid hasn't tested any other charge. The valence-band top is the perfect cell's highest level, moved by r²SCAN's step from its k-point to the true top, and the gap of 2.2 eV is DD-RSH-CAM's by our DFT code. DD-RSH-CAM's share of exact exchange falls from 100% at short range to 15% at long range, which is the inverse of the crystal's electronic permittivity, and is half way between at 0.3 Å.", "Its levels in DD-RSH-CAM aren't settled, since at a charge of 0 a carrier has a wide orbital, which in so small a cell gains up to 0.3 eV too much by exchange with itself.", "Counting from the valence-band top, the study from r²SCAN+rVV10's energies, in HSE06's gap of 1.9 eV, has (+1/0) shallow, about 0.019 eV from the conduction-band bottom by a hydrogen-like model.", "These further numbers aren't settled. By DD-RSH-CAM's own states, at +1 and 0, (+1/0) lies 0.20 eV below the conduction-band bottom. The energy of so spread an electron depends on the cell. At its one k-point, the perfect crystal's lowest empty level lies 0.40 eV above the conduction-band bottom, and the electron gains up to 0.27 eV by exchange with itself."]}, "run_times": {"this_property": ["Our DFT code, r²SCAN DFPT permittivity and Born charges with their ground state (5 atoms, 288 k-points, further k-points of its own for the field's response): 26 s on 4 vCPUs (AMD EPYC).", "Our DFT code, RPA@r²SCAN dielectric matrix at one q-point with its ground state (5 atoms, 9 k-points, 545 empty bands, 150 eV screening cutoff): 4 s on 4 vCPUs (AMD EPYC).", "Our DFT code, DD-RSH-CAM single point (5 atoms, 288 k-points): 28 s on 16 vCPUs (Intel Xeon).", "Our DFT code, DD-RSH-CAM's screened stand-in single point with band energies (5 atoms, 288 k-points, bands at 1 k-point): 14 s on 16 vCPUs (AMD EPYC).", "Our DFT code, r²SCAN single point, 2 runs (5 atoms): 3 s (726 k-points) and 4 s (196 k-points) on 4 vCPUs (AMD EPYC).", "Our DFT code, r²SCAN single point with band energies, 2 runs (5 atoms, 196 k-points): 3 s (bands at 132 k-points) and 4 s (bands at 22 k-points) on 4 vCPUs (AMD EPYC).", "Our DFT code, HSE06 single point with band energies (5 atoms, 288 k-points, bands at 1 k-point): 20 s on 16 vCPUs (Intel Xeon).", "Our DFT code, r²SCAN single point with band energies (5 atoms, 375 k-points, bands at 4 k-points): 6 s on 4 vCPUs (Intel Xeon).", "Our DFT code, r²SCAN DFPT Γ-point phonons, permittivity and Born charges with their ground state (5 atoms, 288 k-points, further k-points of its own for the field's response): 47 s on 4 vCPUs (Intel Xeon).", "pydefect, finite-size charge corrections, 6 runs: 2 to 3 s each on 4 vCPUs, summing to 14 s.", "Its runs, timed or not, include those on the perfect crystal, and the semilocal search for the defect's structures."]}}